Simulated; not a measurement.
{"formula": "Zr2IrPdCu2Al2", "space_group": "P-4m2", "property": "relaxed structure and formation energy", "method": {"name": "r²SCAN", "program": "dft", "known_error": "On alloys and other crystals with few anions or none in our tests, it missed measured formation enthalpies by 0.05 eV per atom and volumes by 1.5% on average. Its competing phases and elements may have used any of our builds. Put on one zero, their energies agreed within 0.13 meV per atom in nine of ten, but about one magnetic run in fifty ended in another state."}, "notes": ["A learned potential took the relaxation's first steps, and DFT finished it. No distortion of lower symmetry was looked for, except any that an order of spins or orbitals brings, so the crystal may be unstable against one.", "The values with spin–orbit coupling rest on a further run, with no atom moved. All the others leave it out.", "The hull is built from a list of measured and predicted phases of these elements, in the same method. Most of those were relaxed by a learned potential and then loosely by DFT, which in a few left the potential's cell as it was.", "In our tests the cohesive energies of 22 transition metals missed by 0.4 eV per atom on average, and a compound carries its elements' errors in proportion.", "The states at the Fermi level are averaged over about 0.1 eV.", "A label such as Cu1 counts that element's sites, in the structure's order.", "Our list of phases has no other structure of this formula, so none was compared."], "structure": {"cell": {"a": 4.459, "c": 6.31}, "sites": [["Zr", "2g", 0, 0.5, 0.2479], ["Ir", "1a", 0, 0, 0], ["Pd", "1c", 0.5, 0.5, 0.5], ["Cu", "1b", 0.5, 0.5, 0], ["Cu", "1d", 0, 0, 0.5], ["Al", "2g", 0, 0.5, 0.7543]], "relaxed_in": "r²SCAN", "before_relaxation": {"source": "a calculated one from the Open Quantum Materials Database", "space_group": "P-4m2", "cell": {"a": 4.485, "c": 6.35}, "sites": [["Zr", "2g", 0, 0.5, 0.2462], ["Ir", "1a", 0, 0, 0], ["Pd", "1c", 0.5, 0.5, 0.5], ["Cu", "1b", 0.5, 0.5, 0], ["Cu", "1d", 0, 0, 0.5], ["Al", "2g", 0, 0.5, 0.751]]}}, "values": {"formation_energy_eV_per_atom": -0.654, "energy_above_hull_meV_per_atom": 76, "cohesive_energy_eV_per_atom": 5.35, "band_gap_eV": 0.0, "states_at_fermi_level_per_eV_per_atom": 0.5, "unenhanced_sommerfeld_coefficient_mJ_per_K2_per_mol_of_atoms": 1.18, "density_g_per_cm3": 8.76, "volume_Å3_per_atom": 15.68, "magnetic_order": "none", "formation_energy_with_spin_orbit_eV_per_atom": -0.652, "band_gap_with_spin_orbit_eV": 0.0, "states_at_fermi_level_with_spin_orbit_per_eV_per_atom": 0.5, "dimensions_of_bonding": 3, "is_polar": false, "nearest_neighbours_Å": {"Cu–Al": 2.72, "Ir–Al": 2.72, "Zr–Cu": 2.72, "Zr–Ir": 2.72, "Zr–Pd": 2.74}, "neighbours": {"Zr": "2 Ir at 2.72 Å, 4 Cu (2 at 2.72 and 2 at 2.74 Å), 2 Pd at 2.74 Å and 6 Al (1 at 3.11, 4 at 3.15 and 1 at 3.20 Å)", "Ir": "4 Al at 2.72 Å, 4 Zr at 2.72 Å and 6 Cu (4 at 3.15 and 2 at 3.16 Å)", "Pd": "4 Zr at 2.74 Å, 4 Al at 2.75 Å and 6 Cu (4 at 3.15 and 2 at 3.16 Å)", "Cu1": "4 Al at 2.72 Å, 4 Zr at 2.72 Å, 4 Ir at 3.15 Å and 2 Pd at 3.16 Å", "Cu2": "4 Zr at 2.74 Å, 4 Al at 2.75 Å, 4 Pd at 3.15 Å and 2 Ir at 3.16 Å", "Al": "2 Ir at 2.72 Å, 4 Cu (2 at 2.72 and 2 at 2.75 Å), 2 Pd at 2.75 Å and 6 Zr (1 at 3.11, 4 at 3.15 and 1 at 3.20 Å)"}, "lowest_mixture_of_other_formulas": [{"formula": "Zr6Ir5Al7", "space_group": "P6_3/mcm", "share_of_atoms": 0.45, "formation_energy_eV_per_atom": -1.01, "structure_is_by_analogy": true}, {"formula": "ZrPdCu4", "space_group": "F-43m", "share_of_atoms": 0.257, "formation_energy_eV_per_atom": -0.342, "structure_is_from": "OQMD"}, {"formula": "Zr6Cu16Al7", "space_group": "Fm-3m", "share_of_atoms": 0.142, "formation_energy_eV_per_atom": -0.39, "structure_is_from": "the Materials Project"}, {"formula": "Zr6Pd16Al7", "space_group": "Fm-3m", "share_of_atoms": 0.134, "formation_energy_eV_per_atom": -0.877, "structure_is_by_analogy": true}, {"formula": "PdAl", "space_group": "P2_13", "share_of_atoms": 0.017, "formation_energy_eV_per_atom": -0.926, "structure_is_from": "the Materials Project"}], "energy_above_that_mixture_meV_per_atom": 76}, "notes_on_the_results": {"notes": ["The formation energy is relative to ω-Zr (lower in r²SCAN than its usual form), fcc Ir, fcc Pd (ferromagnetic in r²SCAN, unlike the real metal; the moments lower that metal by about 10 meV per Pd atom), fcc Cu and fcc Al.", "No lower state came from starting with parallel or opposed spins."]}, "run_times": {"relaxation_and_ground_state": ["The learned potential PET-MAD, first guess at the structure, which DFT may not use (8 atoms): 12 s on 4 vCPUs (AMD EPYC).", "r²SCAN single point, 9 runs: from 10 s (8 atoms, 256 k-points, light settings) to 31 s (16 atoms, 128 k-points, spin-polarised, light settings) on 4 vCPUs (AMD EPYC), summing to 3.0 min.", "r²SCAN single point (16 atoms, 128 k-points, spin-polarised, light settings): 17 s on 16 vCPUs (AMD EPYC).", "r²SCAN relaxation (8 atoms, 294 k-points, 5 steps): 18 s on 4 vCPUs (AMD EPYC).", "r²SCAN single point with band energies (8 atoms, 392 k-points, bands at 186 k-points): 25 s on 4 vCPUs (AMD EPYC).", "r²SCAN single point with density of states (8 atoms, 245 k-points, 1,960-point k-mesh for the density of states): 19 s on 4 vCPUs (AMD EPYC).", "r²SCAN+SOC single point with density of states (8 atoms, 245 k-points, 1,960-point k-mesh for the density of states): 29 s on 16 vCPUs (AMD EPYC).", "Together these used 29 vCPU-minutes."]}}